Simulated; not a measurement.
{"formula": "HfO2", "space_group": "P2_1/c", "property": "point defect", "of": {"defect": "P on O's site", "site": ["O", "4e", 0.4302, 0.1667, 0.6556]}, "method": {"name": "HSE06 supercell at one k-point, with the atoms relaxed from where r²SCAN left them after a search in PBEsol, and corrected for its size, with r²SCAN's changes of energy in a larger supercell of 144 atoms", "program": "VASP 6.6.1, with our DFT code for the band gap and the permittivities, and pydefect 0.10.1 for the correction", "known_error": "This sort of defect wasn't checked systematically, but donors' levels deeper than 0.1 eV were 0.3 eV from measured ones on average, and anion vacancies' 0.5 eV; those tests had no larger supercell and no relaxation in the hybrid. This method failed a later check on impurities of many sorts, though it would have passed without the cases in Ge. It missed 11 of 52 measured levels, and we allowed at most a fifth. With each missed one put at a band edge, it was off by 17% of the gap on average, and a guess of mid-gap by 24%. That leaves out 54 more, which it hadn't settled or hadn't been run for. Of the 33 in hosts other than Ge it missed 2, and was off by 9%, against that guess's 24%."}, "notes": ["The remaining notes are on the crystal's structure and ground state.", "The gap in r²SCAN is typically 20 to 30% too narrow, by our tests."], "caution": "Some of these results are doubtful; see the notes after them.", "structure": {"cell": {"a": 5.115, "b": 5.181, "c": 5.296, "beta": 99.48}, "sites": [["Hf", "4e", 0.2238, 0.0419, 0.2918], ["O", "4e", 0.0519, 0.7424, 0.5216], ["O", "4e", 0.4302, 0.1667, 0.6556]], "relaxed_in": "r²SCAN", "starting_structure": "a measured one from the Crystallography Open Database"}, "values": {"host_band_gap_eV": 5.72, "stable_charges": [3, 1, -1], "further_charges_may_be_stable": true, "transition_levels": [{"charges": "+3/+1", "above_valence_band_eV": 2.88, "below_conduction_band_eV": 2.84}, {"charges": "+1/-1", "above_valence_band_eV": 3.5, "below_conduction_band_eV": 2.21}]}, "ground_state": {"method": "r²SCAN", "program": "our DFT code", "energy_above_hull_meV_per_atom": 0, "magnetic_order": "none"}, "notes_on_the_results": {"notes": ["Charges from +3 to −1 were calculated, in a supercell of 72 atoms whose images lie 9.5 Å apart. There, at one mean-value k-point, away from Γ, VASP relaxed 73 defect structures with PBEsol, and then, with r²SCAN, the best at each charge that the defect held. A relaxation stops, often at its first step in the second functional, once it is predicted to gain under 4 meV more in the first or 8 meV in the second, and that gain is counted. One that runs out of steps may have up to 50 meV left. The size correction (after Kumagai and Oba) uses a static permittivity of 15 to 20 by axis. Each of two sites of O had its own search through the charges. The numbers here are for the site O2, on which the defect costs least in r²SCAN, to within 0.05 eV, at a charge of +1.", "VASP then relaxed the perfect cell and five of the defect's structures in HSE06, on the same lattice. The perfect cell's atoms moved by up to 0.01 Å, which gained 0.02 eV, and the defect's structures were given the same moves beforehand. The valence-band top is the perfect cell's highest level, moved by r²SCAN's step from its k-point to the true top. The gap of 5.72 eV is HSE06's by our DFT code on r²SCAN's structure, plus the 0.03 eV by which relaxing widened it at the cell's k-point. These values leave out spin–orbit coupling, which hardly changes the ground state's gap.", "With r²SCAN, VASP also relaxed the states that are stable or nearly so in a larger supercell, of 144 atoms whose images lie 12.4 Å apart, and corrected them likewise. That changed their energies by +0.09 eV at +3, +0.05 eV at +2, +0.07 eV at +1, +0.02 eV at 0 and 0.00 eV at −1. HSE06 wasn't run in that cell, and its energies at those charges are given the same changes.", "As the Fermi level rises through the gap, the defect's charge goes from +3 to +1, then −1. (+3/+1) lies 2.88 eV above the valence-band top and 2.84 eV below the conduction-band bottom. It takes more than one electron at once (negative U), and there the charge +2 lies 0.38 eV higher. (+1/−1) lies 3.50 eV above the valence-band top and 2.21 eV below the conduction-band bottom. It takes more than one electron at once (negative U), and there the charge 0 lies 0.26 eV higher.", "Counting from the valence-band top, the study from r²SCAN's energies, in HSE06's gap of 5.69 eV on r²SCAN's structure, has (+3/+1) at 2.75 eV; (+1/−1) at 3.36 eV.", "At a charge of −1, it has 4 Hf at 2.38 to 2.84 Å and 6 O at 2.71 to 2.90 Å, where O had 3 Hf at 2.04 to 2.13 Å and 4 O at 2.53 to 2.95 Å, and lies 0.9 Å off the site. At a charge of +1, it has 1 O at 1.76 Å, where O had 3 Hf at 2.04 to 2.13 Å (of which 3 Hf are now 2.47 to 3.26 Å away), and lies 1.3 Å off the site. At a charge of +3, it has 2 O at 1.65 to 1.68 Å, where O had 3 Hf at 2.04 to 2.13 Å (of which 3 Hf are now 2.59 to 2.83 Å away), and lies 1.4 Å off the site.", "The defect's own relaxation in HSE06 gained 0.02 eV at +3, 0.02 eV at +2, 0.02 eV at +1, 0.01 eV at 0 and 0.02 eV at −1.", "The following capture's numbers are only for information, and aren't settled, since one of its two states isn't counted as stable. At a charge of −1 the defect can capture a hole from the valence-band top, which frees 3.25 eV. The atoms then move, by 2.4 amu^½ Å in mass-weighted distance, and give 0.98 eV to phonons, so the emission peaks at 2.27 eV. Of that relaxation, 0.33 eV is the correction for the cell's size, mostly for the ions' polarisation beyond it. The motion and its forces are only those within the cell. By the forces that set off that motion, the phonons' mean energy is 56 meV, and so the Huang–Rhys factor is 17. That makes the band 0.55 eV wide at half its height in the cold, and 0.62 eV at 300 K. The two states' parabolas cross 1.3 eV up, which is the classical barrier to capture without light. Any error in HSE06's gap passes into these energies. This capture is at the level (0/−1), 3.25 eV above the valence-band top and 2.47 eV below the conduction-band bottom. That isn't among the levels above, since the state at a charge of 0 misses being stable by 0.26 eV where it comes nearest. In that state, with one unpaired electron and 47% of the atoms' spin on one P, it has 4 Hf at 2.42 to 2.76 Å and 6 O at 2.59 to 2.92 Å, where O had 3 Hf at 2.04 to 2.13 Å and 3 O at 2.53 to 2.95 Å, and lies 1.0 Å off the site.", "The levels on the other site are only for information, and are from r²SCAN's energies in the first supercell, counted from HSE06's valence-band top. On O1 it costs 0.01 eV less in mid-gap, and has (+3/−1) at 3.21 eV.", "No charge more positive than +3 was calculated, though it may reach one, so a level may be missing. Only the nearest neighbours are listed, so longer bonds may be left out. An element's sites are numbered in the order in which the structure lists them.", "HSE06 often makes so wide a gap too narrow, by a few tenths of an eV or, in the widest, by over 2 eV, so levels may lie further from one edge or both than is given, and one just inside the true gap may be missed.", "The functionals r²SCAN and HSE06 agree that this defect can turn positive (a donor level) or negative (an acceptor level), and that it is stable at a charge of +3, +1 and −1. A level counts here however deep it is, and needn't dope the crystal. Further charges may be stable in each. Of the levels that can be compared, (+3/+1) differs most: r²SCAN and HSE06 put it 48% and 50% of the way up their gaps, and differ by 2% of the gap. These results aren't independent: the hybrid starts from r²SCAN's structures and spins and tries no other charge, and r²SCAN takes HSE06's band edges. The defect wasn't calculated in DD-RSH-CAM."]}, "run_times": {"this_property": ["Our DFT code, r²SCAN single point (12 atoms, 72 k-points): 15 s on 4 vCPUs (Intel Xeon).", "Our DFT code, HSE06 single point with band energies (12 atoms, 40 k-points, bands at 5 k-points): 63 s on 16 vCPUs (Intel Xeon).", "Our DFT code, r²SCAN single point with band energies (12 atoms, 126 k-points, bands at 4 k-points): 15 s on 4 vCPUs (Intel Xeon).", "Our DFT code, r²SCAN DFPT Γ-point phonons, permittivity and Born charges with their ground state (12 atoms, 72 k-points, further k-points of its own for the field's response): 29 s on 16 vCPUs (Intel Xeon).", "pydefect, finite-size charge corrections, 82 runs: 1 to 5 s each on 4 vCPUs (AMD EPYC), summing to 3.4 min.", "Its runs, timed or not, include those on the perfect crystal, and the semilocal search for the defect's structures."]}}